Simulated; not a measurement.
{"step": "SiCl2N(CH3)2* → SiClN(CH3)2* + Cl*", "face": "HfSi(210)", "about": "Part of a network of reactions for the thermal atomic layer deposition of HfSi on itself. The slab was cut from the crystal at rev-vdW-DF2's lattice (a = 6.878, b = 3.778, c = 5.234 Å), and is 6.0 Å thick, with its lowest 42% of atoms held and Si outermost. In rev-vdW-DF2 it had the lowest surface energy of 39 endings of 9 low-index faces that aren't polar, each in its smallest cell, at chemical potentials midway between those of the film's equilibria with its two neighbouring solids. In rev-vdW-DF2's tests of this slab with Cl, CO and an adatom, a finer k-mesh than the energies' moved an energy of adsorption by up to 0.004 eV (0.2%), a wider cell (where the site was the same) by 0.009 eV (0.5%), and more held layers by 0.07 eV (4.1%), where the percentages are of those energies' mean size.", "method": "Plane-wave PAW DFT in our DFT code. rev-vdW-DF2 made the structures and vibrations, from starts that learned potentials proposed, and r²SCAN+rVV10, optB88-vdW and RPBE are single points on those structures. optB88-vdW is close kin to rev-vdW-DF2, so their agreement shows little, and RPBE has no dispersion, so it binds large fragments too weakly. A star marks what is adsorbed. Each fragment is alone in its cell on a clean face, where a film that grows is crowded and rough. Energies are electronic, with no zero-point energy unless they say so. The slab is Hf24Si24, with its lowest 20 atoms held, in a cell of 1.07 nm² by 25 Å, with a dipole correction. Its k-mesh is 2×2 shifted for structures and 3×3 for energies, which are extrapolated from a Gaussian smearing of 0.2 eV. Each energy had a search for lower electronic states. rev-vdW-DF2's also tested for a magnet, and the other methods have spin only where it found one. Wavenumbers are with the slab held still, so by the reduced mass the stretch of a bond to one of its atoms is too low, by up to about half where that atom is much the lighter. Reactants and products are each at their lowest found, and apart, from runs that aren't among those timed here. Atoms count as bonded within 1.22 times the sum of their covalent radii plus 0.1 Å, and hollows of different stacking aren't told apart.", "search": "The learned potential PET-MAD began 18 scans and 40 guesses with the bonds half made, and refined the lowest, which it also tried at 24 other places. Another learned potential climbed from 32 copies of the lowest tops. DFT tried 3 of the lowest paths, and a lower one may exist. Moves between sites and conformers are taken to be faster than the step. One calculator jumped between all these structures, which is the likely cause of any warning on its trajectory's energy.", "known_errors": ["Against 15 barriers of small molecules on Ru, Rh, Ir and NiAl, derived from measurements (three are those of functionals that match molecular beams, one of them RPBE), the mean absolute error was 0.41 eV (46% of the mean size) in rev-vdW-DF2, 0.50 (55%) in r²SCAN+rVV10, 0.35 (39%) in optB88-vdW and 0.16 (18%) in RPBE. On average rev-vdW-DF2 put the 7 from the gas 0.56 eV (77%) too low, the 5 splittings on the surface 0.29 eV (31%) too low and the 3 recombinations 0.28 eV (22%) too high. In rev-vdW-DF2, 29 differences between them of over 0.2 eV (0.87 on average) were 58% off, and 86% had the right sign. So rev-vdW-DF2 missed our pass mark (0.2 eV and 25%, with differences under 50% off and 85% right in sign). RPBE met it. Trends between faces are barely tested. No measured case had a halogen, a precursor or a large ligand, or was on Mo or a silicide.", "A random 162 steps were searched again on PET-MAD alone, about three times as hard and from another seed. In rev-vdW-DF2 its top was over 0.1 eV lower (about 14% of a typical barrier) in 24, and that much higher in 11. Only 10 of the lower ones were converged saddles that lead to the products, and those were at most 0.5 eV lower.", "As a test of the program alone, VASP made r²SCAN+rVV10 single points on the same structures for 1099 steps of smaller fragments without spin. Its barriers differed from our DFT code's by a mean 0.004 eV (0.6% of their mean size), and by at most 0.03."], "outcome": "The top is a saddle that was converged on DFT's forces, with a negative curvature along its mode. DFT relaxations from its two sides gave the structures before and after it. Those could stop at 0.05 eV/Å, so either may be a shelf and no true minimum.", "top_above_the_reactants_eV": {"rev-vdW-DF2": 0.0, "r²SCAN+rVV10": 0.02, "optB88-vdW": 0.0, "RPBE": 0.0, "range": "0.02 eV, of values near zero (0.02 eV without RPBE)"}, "reaction_energy_eV": {"rev-vdW-DF2": -0.37, "r²SCAN+rVV10": -0.42, "optB88-vdW": -0.39, "RPBE": -0.56, "range": "0.19 eV, 44% of their mean size (0.05 eV without RPBE)", "signs": "agree"}, "rates": {"about": "By transition-state theory, at kT/h over the highest in free energy of the top and the two sides, with no tunnelling, diffusion or count of equivalent paths. Where two fragments meet, a constant is per site, and is to be multiplied by both coverages. The adsorbate's atoms vibrate harmonically on a rigid slab, with imaginary modes and those under 50 cm⁻¹ raised to that, which understates the entropy of what is loosely bound.", "°C": [200, 300, 400], "forward": {"rev-vdW-DF2_zero_point_change_to_the_top_eV": -0.01, "rev-vdW-DF2_prefactor_over_the_top_at_300_°C_per_s": "2.9e+12", "log10_rate_constant_per_s": {"rev-vdW-DF2": [12.5, 12.5, 12.5], "r²SCAN+rVV10": [12.3, 12.4, 12.4], "optB88-vdW": [12.5, 12.5, 12.5], "RPBE": [12.5, 12.5, 12.5], "range": [0.2, 0.1, 0.1], "range_without_RPBE": [0.2, 0.1, 0.1]}}, "backward": {"rev-vdW-DF2_zero_point_change_to_the_top_eV": 0.0, "rev-vdW-DF2_prefactor_over_the_top_at_300_°C_per_s": "1.2e+12", "log10_rate_constant_per_s": {"rev-vdW-DF2": [8.0, 8.8, 9.3], "r²SCAN+rVV10": [7.4, 8.2, 8.8], "optB88-vdW": [8.0, 8.7, 9.2], "RPBE": [6.1, 7.2, 7.9], "range": [1.9, 1.6, 1.4], "range_without_RPBE": [0.6, 0.6, 0.5]}}}, "in_rev-vdW-DF2": {"apart": {"SiCl2N(CH3)2*": "N to 1 Hf; Si to 2 Hf; Cl to 1 Hf", "SiClN(CH3)2*": "N to 1 Hf; Si to 2 Hf and 1 Si", "Cl*": "Cl to 1 Hf"}, "along_the_path": {"before": {"eV_against_the_top_on_the_structures_mesh": 0.0, "parting_Si10–Cl11_Å": 2.38, "bonded": "N to 1 Hf; Si to 2 Hf; Cl to 1 Hf"}, "top": {"eV_against_the_top_on_the_structures_mesh": 0.0, "parting_Si10–Cl11_Å": 2.55, "bonded": "N to 1 Hf; Si to 2 Hf; Cl to 1 Hf"}, "after": {"eV_against_the_top_on_the_structures_mesh": -0.49, "parting_Si10–Cl11_Å": 4.5, "bonded": "N to 1 Hf; Si to 2 Hf and 1 Si; Cl to 1 Hf"}}, "at_the_top": {"bonds_to_the_slab_Å": {"N5–Hf(s)": [2.39], "Si10–Hf(s)": [2.62, 3.13], "Cl11–Hf(s)": [2.59]}, "own_bonds_Å": {"C1–N5": 1.49, "N5–C6": 1.49, "N5–Si10": 1.87, "Si10–Cl11": 2.55, "Si10–Cl12": 2.12}, "bader_charge_e": -0.82, "bader_charges_e": {"C1": 0.27, "N5": -1.4, "C6": 0.28, "Si10": 1.31, "Cl11": -0.66, "Cl12": -0.74}, "work_function_eV": {"clean": 4.4, "with_it": 4.44}, "d_band_centre_of_the_bonded_atoms_when_clean_eV": 1.4, "largest_move_of_a_slab_atom_Å": 0.23, "wavenumbers_cm-1": "63i 52 68 88 101 151 153 182 189 201 230 247 296 310 379 440 495 535 876 994 1073 1082 1136 1199 1384 1412 1424 1430 1443 1448 2912 2918 2981 2983 3032 3033", "structure_Å": "C1 0.00 0.00 2.88; H2 0.73 0.75 2.56; H3 0.19 -0.26 3.93; H4 -1.01 0.43 2.80; N5 0.07 -1.21 2.01; C6 -0.85 -2.22 2.61; H7 -0.51 -2.49 3.62; H8 -1.86 -1.79 2.66; H9 -0.88 -3.13 1.99; Si10 1.80 -1.81 1.62; Cl11 1.68 -4.28 2.23; Cl12 2.87 -1.26 3.36; Hf(s) -0.37 -0.50 -0.23; Hf(s) 2.62 -1.82 -0.87; Hf(s) 1.98 -5.06 -0.22"}}, "run_times": ["a search for a fragment's poses with the learned potential PET-MAD (60 atoms): 553 s on 16 vCPUs (AMD EPYC).", "a search for a step's saddles with the learned potential PET-MAD (60 atoms): 848 s on 16 vCPUs (Intel Xeon).", "rev-vdW-DF2 search for a saddle and its ends in our DFT code, with the learned potential PET-MAD choosing the steps (60 atoms): 2,288 s on 16 vCPUs (Intel Xeon).", "rev-vdW-DF2 relaxation of a slab in our DFT code (48 atoms): 69 s on 16 vCPUs (Intel Xeon).", "rev-vdW-DF2 single point on a slab in our DFT code, with a search for lower electronic states, 3 runs (48 to 60 atoms): 46 to 267 s each on 16 vCPUs (AMD EPYC).", "r²SCAN+rVV10 single point on a slab in our DFT code, with a search for lower electronic states, 2 runs (48 to 60 atoms): 94 to 141 s each on 16 vCPUs (AMD EPYC).", "optB88-vdW single point on a slab in our DFT code, with a search for lower electronic states, 2 runs (48 to 60 atoms): 55 to 96 s each on 16 vCPUs (Intel Xeon).", "RPBE single point on a slab in our DFT code, with a search for lower electronic states, 2 runs (48 to 60 atoms): 33 to 52 s each on 16 vCPUs (AMD EPYC).", "searches for saddles and their ends with a learned potential, and not DFT (60 atoms): 27 s on one shared H100.", "rev-vdW-DF2 force constants of an adsorbate by finite differences in our DFT code, 2 runs (60 atoms): 557 to 564 s each on 16 vCPUs (AMD EPYC)."]}